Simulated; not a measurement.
{"formula": "MgRhIn4", "space_group": "Pmma", "property": "orbital make-up of the electronic states", "method": {"name": "r²SCAN, with Löwdin's projections of the states", "program": "our DFT code", "known_error": "In our tests on 61 crystals, our DFT code and VASP agreed within 0.05 eV on a centre and 1 point on a share nine times in ten, but another choice of orbitals often changes a share by 10 to 60% of itself, and typically moves a centre by 0.1 eV, or by 0.3 for an early metal's d and 0.7 for a metal's p."}, "notes": ["Our DFT code projects the states on free atoms' orbitals, made orthogonal by Löwdin's method, and our own script averages over energy, so counts and shares are approximate.", "A shell's centre is the mean energy of the middle 80% of its filled states, over all its element's atoms, and its marks are the means around their 10% and 90% points. Its count includes its share of the bonds, so a formally empty shell has one too.", "Energies are from the Fermi level, and states are counted down to −12 eV, or −17 for In 5s and In 5p. A shell may have gaps between its marks, so its centre is a mean and needn't be a level. Weight in a distant band can pull a mark far out, and the centre too.", "Densities of states are of both spins, and are converged to about 5%, except beside narrow peaks and in dips. Those at the Fermi level are averaged over about 0.1 eV, so beside a steep edge they take in its tail.", "The rest of the states lies in shells that aren't named, such as most elements' outer s, or in no orbital, as between the atoms. Most metals' empty p shells aren't projected on, so their neighbours' counts and shares take in part of that weight.", "These states are calculated without spin–orbit coupling, which would split In 5p."], "caution": "The crystal's structure or ground state is in some doubt; see the notes after the results.", "structure": {"cell": {"a": 8.906, "b": 4.161, "c": 7.155}, "sites": [["Mg", "2e", 0.25, 0, 0.428], ["Rh", "2e", 0.25, 0, 0.8015], ["In", "2a", 0, 0, 0], ["In", "2f", 0.25, 0.5, 0.0889], ["In", "4j", 0.0665, 0.5, 0.6834]], "relaxed_in": "r²SCAN", "starting_structure": "a guess, made by putting other elements into another crystal's structure, and relaxing or resizing it with learned potentials"}, "values": {"filled_shells": {"Rh 4d": {"electrons_per_atom": 8.5, "centre_eV": -2.63, "lower_mark_eV": -4.2, "upper_mark_eV": -1.3}, "In 5s": {"electrons_per_atom": 1.1, "centre_eV": -5.72, "lower_mark_eV": -8.9, "upper_mark_eV": -2.0}, "In 5p": {"electrons_per_atom": 2.2, "centre_eV": -3.37, "lower_mark_eV": -7.6, "upper_mark_eV": -0.7}}, "states_at_the_fermi_level_per_eV_per_atom": 0.3, "mean_states_per_eV_per_atom_in_ranges_from_the_fermi_level": {"−1.5 to 0 eV": 0.44, "−0.3 to 0 eV": 0.3, "0 to 0.3 eV": 0.26, "0 to 1.5 eV": 0.35}, "shares_at_the_fermi_level_percent": {"In 5p": 52, "Rh 4d": 18, "In 5s": 12, "the rest": 18}, "states_at_the_fermi_level_per_eV_per_atom_of_its_element": {"Rh 4d": 0.33, "In 5s": 0.055, "In 5p": 0.24}}, "ground_state": {"method": "r²SCAN", "program": "our DFT code", "energy_above_hull_meV_per_atom": 25, "magnetic_order": "none"}, "notes_on_the_results": {"notes": ["Within 1.5 eV of the Fermi level the density of states, per eV and atom and averaged over about 0.1 eV, is highest (0.56) at −1.35 eV. Within 1.5 eV of the Fermi level it is lowest (0.24) at +0.35 eV.", "The remaining notes are on the crystal's structure and ground state.", "Another structure of this formula, one from Alexandria in space group I4/mcm, lies 14 meV per atom below the crystal."]}, "run_times": {"this_property": ["Our DFT code, r²SCAN single point with density of states (12 atoms, 180 k-points, 1,152-point k-mesh for the density of states): 46 s on 16 vCPUs (Intel Xeon)."]}}